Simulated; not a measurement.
{"formula": "CdZn4Se5", "space_group": "I-4m2", "property": "relaxed structure and formation energy", "method": {"name": "r²SCAN", "program": "dft", "known_error": "On compounds other than oxides and halides in our tests, it missed measured formation enthalpies by 0.06 eV per atom and volumes by 1.6% on average. Its competing phases and elements may have used one too. Put on one zero, their energies agreed within 0.13 meV per atom in nine of ten, but about one magnetic run in fifty ended in another state."}, "notes": ["A learned potential took the relaxation's first steps, and DFT finished it. No distortion of lower symmetry was looked for, except any that an order of spins or orbitals brings, so the crystal may be unstable against one.", "The hull is built from a list of measured and predicted phases of these elements, in the same method. Most of those were relaxed by a learned potential and then loosely by DFT, which in a few left the potential's cell as it was.", "A label such as Zn1 counts that element's sites, in the structure's order.", "The formation energy is relative to hcp Cd, hcp Zn and trigonal Se.", "The relaxed crystal is itself among the listed phases, one from the Materials Project.", "The gap in r²SCAN is typically 20 to 30% too narrow, by our tests."], "caution": "Some of these results are doubtful; see the notes after them.", "structure": {"cell": {"a": 4.057, "c": 28.986}, "sites": [["Cd", "2a", 0, 0, 0], ["Zn", "4e", 0, 0, 0.2019], ["Zn", "4e", 0, 0, 0.3944], ["Se", "2c", 0, 0.5, 0.25], ["Se", "4f", 0, 0.5, 0.0578], ["Se", "4f", 0, 0.5, 0.6537]], "relaxed_in": "r²SCAN", "before_relaxation": {"source": "a calculated one from the Materials Project", "space_group": "I-4m2", "cell": {"a": 4.118, "c": 29.316}, "sites": [["Cd", "2a", 0, 0, 0], ["Zn", "4e", 0, 0, 0.2008], ["Zn", "4e", 0, 0, 0.3955], ["Se", "2c", 0, 0.5, 0.25], ["Se", "4f", 0, 0.5, 0.0569], ["Se", "4f", 0, 0.5, 0.6524]]}}, "values": {"formation_energy_eV_per_atom": -0.825, "energy_above_hull_meV_per_atom": 9, "cohesive_energy_eV_per_atom": 2.78, "band_gap_eV": 1.59, "gap_is_direct": true, "least_direct_gap_eV": 1.59, "density_g_per_cm3": 5.35, "volume_Å3_per_atom": 23.86, "magnetic_order": "none", "dimensions_of_bonding": 3, "is_polar": false, "nearest_neighbours_Å": {"Zn–Se": 2.46, "Cd–Se": 2.63}, "neighbours": {"Cd": "4 Se at 2.63 Å [CdSe₄ tetrahedron, angles 101 to 114°]", "Zn1": "4 Se at 2.46 Å [ZnSe₄ tetrahedron]", "Zn2": "4 Se at 2.46 Å [ZnSe₄ tetrahedron]", "Se1": "4 Zn at 2.46 Å", "Se2": "2 Zn at 2.46 Å and 2 Cd at 2.63 Å", "Se3": "4 Zn at 2.46 Å"}, "lowest_mixture_of_other_formulas": [{"formula": "ZnSe", "space_group": "F-43m", "share_of_atoms": 0.8, "formation_energy_eV_per_atom": -0.851, "structure_is_from": "the Materials Project"}, {"formula": "CdSe", "space_group": "P6_3mc", "share_of_atoms": 0.2, "formation_energy_eV_per_atom": -0.765, "structure_is_from": "the Materials Project"}], "energy_above_that_mixture_meV_per_atom": 9}, "measured": ["Measured on Cd0.2Zn0.8Se (alloy, zincblende, F-43m): band gap 2.37 eV (film, 300 K, spectroscopic ellipsometry)."], "notes_on_the_results": {"notes": ["Through its 4 Se, Cd shares corners with 4 Cd (Cd–Se–Cd 101°) and 8 Zn. Through its 4 Se, Zn1 shares corners with 12 Zn (Zn–Se–Zn 109 to 111°). Through its 4 Se, Zn2 shares corners with 4 Cd and 8 Zn (Zn–Se–Zn 109 to 111°).", "Learned potentials relaxed some other structures of this formula and put them higher, and DFT didn't calculate them, so one may still be lower. The nearest is in space group R3m, and is estimated to lie about 5 meV per atom higher.", "No moments survive from a start with parallel spins.", "The band gap is direct, at Γ."]}, "run_times": {"relaxation_and_ground_state": ["r²SCAN single point, 2 runs (10 atoms): 12 s (243 k-points) and 13 s (49 k-points, spin-polarised) on 4 vCPUs (AMD EPYC).", "r²SCAN relaxation (10 atoms, 49 k-points, 3 steps): 7 s on 4 vCPUs (AMD EPYC).", "r²SCAN single point with band energies, 2 runs (10 atoms, 49 k-points): 9 s (bands at 10 k-points) and 10 s (bands at 33 k-points) on 4 vCPUs (AMD EPYC).", "Together these used 3.4 vCPU-minutes."]}}